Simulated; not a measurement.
{"formula": "Mg3Co3Si8", "space_group": "F-43m", "property": "relaxed structure and formation energy", "method": {"name": "r²SCAN", "program": "dft", "known_error": "On alloys and other crystals with few anions or none in our tests, it missed measured formation enthalpies by 0.05 eV per atom and volumes by 1.5% on average. Its competing phases and elements may have used any of our builds. Put on one zero, their energies agreed within 0.13 meV per atom in nine of ten, but about one magnetic run in fifty ended in another state."}, "notes": ["A learned potential took the relaxation's first steps, and DFT finished it. No distortion of lower symmetry was looked for, except any that an order of spins or orbitals brings, so the crystal may be unstable against one.", "The hull is built from a list of measured and predicted phases of these elements, in the same method. Most of those were relaxed by a learned potential and then loosely by DFT, which in a few left the potential's cell as it was.", "In our tests the cohesive energies of 22 transition metals missed by 0.4 eV per atom on average, and a compound carries its elements' errors in proportion.", "The states at the Fermi level are averaged over about 0.1 eV.", "A label such as Mg1 counts that element's sites, in the structure's order.", "The formation energy is relative to hcp Mg, ferromagnetic fcc Co (lower in r²SCAN than its usual form) and diamond Si.", "Our list of phases has no other structure of this formula, so none was compared.", "r²SCAN puts the magnetic metals Cr, Fe and Co too low in energy beside many of their compounds, so one that has been made can seem unstable, most of all where that element is among its competing phases. In our tests, the formation energies of CoSb, Co₂P, Zr₂Co, HfCo₂, FeGe, FeSi and Cr₃Si lay about 0.1 to 0.2 eV per atom above measured ones, but those of Pt's alloys with Cr or Fe (CrPt₃, FePt, FePt₃ and Fe₃Pt) lay about as far below."], "values": {"formation_energy_eV_per_atom": -0.227, "energy_above_hull_meV_per_atom": 96, "cohesive_energy_eV_per_atom": 4.27, "band_gap_eV": 0.0, "states_at_fermi_level_per_eV_per_atom": 0.4, "unenhanced_sommerfeld_coefficient_mJ_per_K2_per_mol_of_atoms": 0.94, "density_g_per_cm3": 3.92, "volume_Å3_per_atom": 14.36, "magnetic_order": "none", "dimensions_of_bonding": 3, "is_polar": false, "nearest_neighbours_Å": {"Co–Si": 2.27, "Mg–Co": 2.7, "Mg–Si": 2.87}, "neighbours": {"Mg1": "12 Si at 2.94 Å and 6 Co at 2.97 Å", "Mg2": "12 Si at 2.95 Å", "Mg3": "3 Co at 2.70 Å, 9 Si at 2.87 Å and 3 Mg at 3.40 Å", "Co": "6 Si (4 at 2.27 and 2 at 2.36 Å) and 3 Mg (2 at 2.70 and 1 at 2.97 Å)", "Si1": "3 Co at 2.36 Å, 3 Si at 2.50 Å and 3 Mg at 2.87 Å", "Si2": "2 Co at 2.27 Å, 3 Si (1 at 2.43 and 2 at 2.58 Å) and 4 Mg (2 at 2.87, 1 at 2.94 and 1 at 2.95 Å)"}, "lowest_mixture_of_other_formulas": [{"formula": "CoSi2", "space_group": "Fm-3m", "share_of_atoms": 0.643, "formation_energy_eV_per_atom": -0.401, "structure_is_from": "the Materials Project"}, {"formula": "Mg2Si", "space_group": "Fm-3m", "share_of_atoms": 0.321, "formation_energy_eV_per_atom": -0.204, "structure_is_from": "the Materials Project"}, {"formula": "Si", "share_of_atoms": 0.036}], "energy_above_that_mixture_meV_per_atom": 96}, "structure": {"cell": {"a": 11.716}, "sites": [["Mg", "4a", 0, 0, 0], ["Mg", "4c", 0.25, 0.25, 0.25], ["Mg", "16e", 0.6475, 0.6475, 0.6475], ["Co", "24f", 0.2536, 0, 0], ["Si", "16e", 0.4247, 0.4247, 0.4247], ["Si", "48h", 0.1766, 0.1766, 0.021]], "relaxed_in": "r²SCAN", "before_relaxation": {"source": "a guess, made by putting other elements into another crystal's structure, and relaxing or resizing it with learned potentials", "space_group": "F-43m", "cell": {"a": 11.707}, "sites": [["Mg", "4a", 0, 0, 0], ["Mg", "4c", 0.25, 0.25, 0.25], ["Mg", "16e", 0.6454, 0.6454, 0.6454], ["Co", "24f", 0.2536, 0, 0], ["Si", "16e", 0.4245, 0.4245, 0.4245], ["Si", "48h", 0.1765, 0.1765, 0.0212]]}}, "notes_on_the_results": {"notes": ["The relaxed crystal is itself among the listed phases, one built by analogy with a form of Mg₃Ir₃Si₈.", "No lower state came from starting with parallel or opposed spins.", "Its Fermi level lies about 0.5 eV below a gap of about 0.3 eV, with 2 holes between them for every 28 atoms."]}, "run_times": {"relaxation_and_ground_state": ["The learned potential PET-OMat, first guess at the structure, which DFT may not use (28 atoms): 6 s on 4 vCPUs (AMD EPYC).", "r²SCAN single point, 4 runs (28 atoms): from 20 s (108 k-points, light settings) to 57 s (6×6×6 k-mesh) on 4 vCPUs (Intel Xeon), summing to 2.4 min.", "r²SCAN single point, 8 runs (spin-polarised, light settings): from 18 s to 51 s (both of those: 28 atoms, 5×5×5 k-mesh) on 16 vCPUs (Intel Xeon), summing to 4.6 min.", "r²SCAN relaxation (28 atoms, 5×5×5 k-mesh, 5 steps): 18 s on 16 vCPUs (Intel Xeon).", "r²SCAN single point with band energies (28 atoms, 5×5×5 k-mesh, bands at 29 k-points): 17 s on 16 vCPUs (Intel Xeon).", "Together these used 93 vCPU-minutes."]}}